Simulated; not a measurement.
{"formula": "NiSn2F6", "space_group": "P-3", "property": "magnetic ground state among collinear orders", "method": {"name": "r²SCAN+U+rVV10 (U = 2.4 eV on Ni)", "program": "dft", "known_error": "On oxides and halides with a U in our tests, it told rightly whether a magnet has a net moment or is an antiferromagnet in 158 of 184, missed measured ordered moments by 0.3 μB on average, and gave an order to 10 of 11 that really have none. Its competing phases and elements may have used any of our builds. Put on one zero, their energies agreed within 0.13 meV per atom in nine of ten, but about one magnetic run in fifty ended in another state."}, "notes": ["The moments are spins alone, and a site's is that within a sphere whose radius is about 0.4 of its atom's shortest bond.", "The values with spin–orbit coupling rest on a further run, with no atom moved and the spins started along c. All the others leave it out.", "In our tests on five chlorides and bromides, the gap in r²SCAN with a U was up to 1.5 eV too narrow. We have tested no fluoride, whose gap may be several eV too narrow."], "caution": "Some of these results are doubtful; see the notes after them.", "values": {"magnetic_order": "antiferromagnetic", "kind_of_order_is_decided_in_this_method": false, "net_moment_μB_per_formula_unit": 0.0, "site_moments_μB": {"Ni": [1.75, -1.75], "F": [0.03, -0.03]}, "with_spin_orbit": {"sizes_of_spin_moments_μB": {"Ni": 1.75}}, "without_it_on_the_same_k_points": {"sizes_of_spin_moments_μB": {"Ni": 1.75}}, "list_of_orders": [{"order": "the ground state's order (spins opposed in all of the Ni–Ni pairs at 4.27 Å and 2/3 at 5.82 Å)", "energy_meV_per_magnetic_atom": -0.4}, {"order": "spins opposed in half of the Ni–Ni pairs at 4.27 Å and 2/3 at 5.82 Å", "energy_meV_per_magnetic_atom": -0.4}, {"order": "spins opposed in none of the Ni–Ni pairs at 4.27 Å and 2/3 at 5.82 Å", "energy_meV_per_magnetic_atom": -0.4}, {"order": "spins opposed in all of the Ni–Ni pairs at 4.27 Å and none at 5.82 Å", "energy_meV_per_magnetic_atom": -0.1}, {"order": "parallel spins", "energy_meV_per_magnetic_atom": 0}]}, "structure": {"cell": {"a": 5.816, "c": 4.27}, "sites": [["Ni", "1a", 0, 0, 0], ["Sn", "2d", "1/3", "2/3", 0.1655], ["F", "6g", 0.1157, 0.3534, 0.7892]], "relaxed_in": "r²SCAN+U+rVV10 (U = 2.4 eV on Ni)", "starting_structure": "a calculated one from the Alexandria database"}, "ground_state": {"method": "r²SCAN+U+rVV10", "program": "dft", "energy_above_hull_meV_per_atom": 95}, "notes_on_the_results": {"notes": ["By their coarse meshes of k-points, the list's energies can be several meV off.", "The lowest orders that were compared lie within 1 meV per magnetic atom of each other, so in this method the crystal would order only below about 10 K, if at all, unless other pairs of spins couple more strongly.", "Another structure of this formula, one from Alexandria in space group C2/c, lies 8 meV per atom below the crystal.", "The magnetic order is undecided, since the lowest states are too close to rank with confidence. One of them has a net moment of 2.0 μB per formula unit, and the values are for another. Spins are opposed in all of the Ni–Ni pairs at 4.27 Å and in 2/3 at 5.82 Å. The spins form alternating (011) layers, 3.3 Å apart.", "This is the lowest state found from six collinear starts. The list's distances and energies, per Ni, are from rougher runs with fewer k-points, on the structure relaxed from parallel spins. With the full k-points, and relaxed only where that promised a gain, this state lies 0.4 meV per Ni below parallel spins. Relaxing this order promised next to no gain, so its structure is the one to which the parallel start relaxed. The gap depends on the order: in r²SCAN+U+rVV10 and on the same k-points, another state, with a net moment of 2.0 μB per formula unit, has a gap that is 0.14 eV narrower. The list leaves out the state without moments, which lies at +2996."]}}